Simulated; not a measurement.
{"formula": "Cu2FeTi3(PO4)6", "space_group": "P1", "property": "relaxed structure and formation energy", "method": {"name": "r²SCAN+U (U = 3 eV on Cu, 2.5 eV on Fe and 1.4 eV on Ti)", "program": "dft", "known_error": "On oxides, oxysalts and halides of mono- and divalent Cu in our tests, each left out of the fit of its elements' energies, it missed measured formation enthalpies by 0.02 eV per atom on average. Its competing phases and elements may have used any of our builds. Put on one zero, their energies agreed within 0.13 meV per atom in nine of ten, but about one magnetic run in fifty ended in another state."}, "notes": ["A learned potential took the relaxation's first steps, and DFT finished it. No distortion of lower symmetry was looked for, except any that an order of spins or orbitals brings, so the crystal may be unstable against one.", "The hull is built from a list of measured and predicted phases of these elements, in the same method. Most of those were relaxed by a learned potential and then loosely by DFT, which in a few left the potential's cell as it was.", "The energies of the metals with a U, and of O₂, F₂ and Cl₂, each have a shift that is fitted to measured formation enthalpies.", "The states at the Fermi level are averaged over about 0.1 eV.", "A label such as Cu1 counts that element's sites, in the structure's order.", "The formation energy is relative to Cu's fitted energy, Fe's fitted energy, Ti's fitted energy, black P (measured enthalpies usually start from red P or else from white P, which lies higher) and O₂'s fitted energy.", "r²SCAN+U can choose the wrong magnetic order, or give one to a crystal that really has none.", "With a U, an order of the d orbitals can distort a crystal far more than it really does."], "caution": "Some of these results are doubtful; see the notes after them.", "values": {"formation_energy_eV_per_atom": -2.488, "energy_above_hull_meV_per_atom": 17, "band_gap_eV": 0.0, "states_at_fermi_level_per_eV_per_atom": 0.27, "unenhanced_sommerfeld_coefficient_mJ_per_K2_per_mol_of_atoms": 0.63, "density_g_per_cm3": 3.35, "volume_Å3_per_atom": 12.33, "magnetic_order": "ferrimagnetic", "kind_of_order_is_decided_in_this_method": false, "net_moment_μB_per_formula_unit": 4.0, "dimensions_of_bonding": 3, "is_polar": true, "nearest_neighbours_Å": {"P–O": 1.51, "Ti–O": 1.86, "Fe–O": 1.92, "Cu–O": 1.95}, "neighbours": {"Cu1": "6 O at 2.07 to 2.34 Å", "Cu2": "5 O (3 at 1.95 to 2.16 and 2 at 2.65 to 2.67 Å) [2 more O at 3.09 to 3.11 Å]", "Fe": "6 O at 1.92 to 2.14 Å [FeO₆ octahedron, uneven bonds, angles 75 to 101°]", "Ti1 and Ti2": "6 O at 1.88 to 2.07 Å [TiO₆ octahedron, angles 77 to 101°]", "Ti3": "6 O at 1.86 to 2.01 Å [TiO₆ octahedron, angles 85 to 96°]", "P1, P2, P3, P4, P5 and P6": "4 O at 1.51 to 1.56 Å", "O1, O2, O3, O7, O10, O11, O12, O19, O22, O23 and O24": "1 P at 1.51 to 1.55 Å and 1 Ti at 1.86 to 1.94 Å (P–O–Ti 138 to 161°)", "O4 and O5": "1 P at 1.53 to 1.54 Å, 1 Cu at 2.07 to 2.13 Å and 1 Fe at 2.07 to 2.14 Å", "O6": "1 P at 1.52 Å, 1 Fe at 2.01 Å (P–O–Fe 135°) and 1 Cu at 2.34 Å", "O8, O9, O16 and O21": "1 P at 1.54 to 1.56 Å, 1 Cu at 1.95 to 2.16 Å and 1 Ti at 2.01 to 2.07 Å", "O13 and O15": "1 P at 1.51 Å and 1 Fe at 1.92 to 1.93 Å (P–O–Fe 150 to 155°)", "O14": "1 P at 1.51 Å, 1 Fe at 1.96 Å (P–O–Fe 151°) and 1 Cu at 2.67 Å", "O17": "1 P at 1.54 Å, 1 Ti at 1.92 Å (P–O–Ti 141°) and 1 Cu at 2.65 Å", "O18 and O20": "1 P at 1.54 Å, 1 Ti at 1.99 to 2.01 Å and 1 Cu at 2.25 to 2.30 Å"}, "shortest_distances_of_other_pairs_Å": {"Cu–P": 2.9, "Cu–Fe": 2.99, "Cu–Ti": 3.04}, "lowest_mixture_of_other_formulas": [{"formula": "FeTi4(PO4)6", "space_group": "R-3", "share_of_atoms": 0.729, "formation_energy_eV_per_atom": -2.76, "structure_is_from": "the Materials Project"}, {"formula": "Cu3(PO4)2", "space_group": "P-1", "share_of_atoms": 0.217, "formation_energy_eV_per_atom": -1.772, "structure_is_from": "the Materials Project"}, {"formula": "Cu2Fe5(PO4)6", "space_group": "P-1", "share_of_atoms": 0.051, "formation_energy_eV_per_atom": -2.107, "structure_is_from": "the Materials Project"}, {"formula": "Cu", "share_of_atoms": 0.003}], "energy_above_that_mixture_meV_per_atom": 17}, "structure": {"cell": {"a": 8.44, "b": 8.561, "c": 8.579, "alpha": 60.21, "beta": 61.04, "gamma": 60.48}, "sites": [["Cu", "1a", 0, 0, 0], ["Cu", "1a", 0.4817, 0.5662, 0.3649], ["Fe", "1a", 0.4283, 0.8688, 0.8458], ["Ti", "1a", 0.0739, 0.6491, 0.6447], ["Ti", "1a", 0.564, 0.153, 0.1414], ["Ti", "1a", 0.9141, 0.3701, 0.3652], ["P", "1a", 0.2317, 0.9811, 0.2397], ["P", "1a", 0.2366, 0.5544, 0.9635], ["P", "1a", 0.2531, 0.2625, 0.5335], ["P", "1a", 0.7409, 0.7608, 0.459], ["P", "1a", 0.7502, 0.4631, 0.0306], ["P", "1a", 0.7568, 0.0422, 0.7537], ["O", "1a", 0.0569, 0.1342, 0.3099], ["O", "1a", 0.0619, 0.5037, 0.1223], ["O", "1a", 0.0733, 0.3285, 0.4846], ["O", "1a", 0.2153, 0.9688, 0.0759], ["O", "1a", 0.2223, 0.746, 0.9512], ["O", "1a", 0.2382, 0.0994, 0.7212], ["O", "1a", 0.2468, 0.5719, 0.7725], ["O", "1a", 0.2489, 0.7855, 0.403], ["O", "1a", 0.2652, 0.4297, 0.5456], ["O", "1a", 0.4169, 0.019, 0.181], ["O", "1a", 0.4205, 0.391, 0.0043], ["O", "1a", 0.4313, 0.205, 0.3709], ["O", "1a", 0.5587, 0.8102, 0.6162], ["O", "1a", 0.567, 0.6237, 0.001], ["O", "1a", 0.5748, 0.0079, 0.8083], ["O", "1a", 0.741, 0.4372, 0.2275], ["O", "1a", 0.7425, 0.6004, 0.4237], ["O", "1a", 0.7506, 0.931, 0.271], ["O", "1a", 0.757, 0.2332, 0.5931], ["O", "1a", 0.7643, 0.2703, 0.0445], ["O", "1a", 0.7725, 0.0483, 0.9244], ["O", "1a", 0.9194, 0.7016, 0.5078], ["O", "1a", 0.9303, 0.5044, 0.8739], ["O", "1a", 0.9355, 0.8794, 0.6951]], "relaxed_in": "r²SCAN+U (U = 3 eV on Cu, 2.5 eV on Fe and 1.4 eV on Ti)", "before_relaxation": {"source": "a calculated one from the Materials Project", "space_group": "R3", "cell": {"a": 8.628, "c": 21.094}, "sites": [["Cu", "3a", 0, 0, 0], ["Cu", "3a", 0, 0, 0.4984], ["Fe", "3a", 0, 0, 0.1418], ["Ti", "3a", 0, 0, 0.3546], ["Ti", "3a", 0, 0, 0.6415], ["Ti", "3a", 0, 0, 0.8553], ["P", "9b", 0.001, 0.708, 0.748], ["P", "9b", 0.0419, 0.3746, 0.9142], ["O", "9b", 0.0029, 0.1967, 0.1876], ["O", "9b", 0.0216, 0.1853, 0.9191], ["O", "9b", 0.024, 0.8369, 0.4185], ["O", "9b", 0.1457, 0.6676, 0.4744], ["O", "9b", 0.1468, 0.478, 0.9743], ["O", "9b", 0.1477, 0.6695, 0.3555], ["O", "9b", 0.1675, 0.482, 0.2461], ["O", "9b", 0.1689, 0.6903, 0.7426]]}}, "notes_on_the_results": {"notes": ["The crystal's relaxation moved far from the starting structure.", "The crystal's relaxation began in space group R3 with 36 atoms in the primitive cell, and didn't keep that symmetry.", "Through its 6 O, Cu1 shares faces with 1 Fe and 1 Ti, and corners with 6 P. Through its 5 O, Cu2 shares edges with 2 Ti and 1 P, and corners with 1 Fe and 3 P. Through its 6 O, Fe shares a face with 1 Cu, and corners with 1 Cu and 6 P. Through their 6 O, Ti1 and Ti3 each share an edge with 1 Cu, and corners with 6 P. Through its 6 O, Ti2 shares a face with 1 Cu, and corners with 6 P. Through their 4 O, P1, P3 and P4 each share corners with 2 Cu, 1 Fe and 3 Ti. Through their 4 O, P2 and P6 each share corners with 1 Cu, 1 Fe and 3 Ti. Through its 4 O, P5 shares an edge with 1 Cu, and corners with 1 Cu, 1 Fe and 3 Ti.", "No other structure of this formula was found to lie lower.", "The lowest calculated mixture of competing phases rests on the fitted energy of Cu, with which that metal's compounds are usually off by 0.1 eV for each of its atoms, and seldom by over 0.3. Alloys and other metal-rich compounds of Cu are left out in r²SCAN+U, and one of them might lower the mixture.", "The magnetic order is undecided, since the lowest states are too close to rank with confidence.", "Occupations of the d shells' natural orbitals, out of 1 for each spin, with U = 3 eV on Cu and 2.5 eV on Fe and 1.4 eV on Ti: Cu1, majority 1.00 × 3, 0.99 × 2 and minority 1.00 × 3, 0.99, 0.42; Cu2, majority 1.00 × 3, 0.99, 0.97 and minority 1.00 × 2, 0.99 × 2, 0.77; Fe, majority 1.00, 0.99 × 4 and minority 0.21 × 2, 0.10 × 2, 0.07; Ti1, 0.28, 0.26, 0.18, 0.17, 0.15 in both spins. Other sites are left out.", "The electrons with a U may settle in several states, and this is the lowest that a search found in this cell. The orbitals with a U have less symmetry than the starting structure, and the atoms were free to follow.", "Any gap is under 0.05 eV. Its Fermi level lies less than 0.1 eV above a gap of about 1.0 eV, with 1 electron between them for every 36 atoms, and less than 0.1 eV below a gap of about 1.3 eV, with 1 hole between them for every 36 atoms.", "The crystal comes out as a metal with its U, which suits insulators: a U favours moments, and an order of charges or orbitals that would open a gap can be missed."]}, "run_times": {"relaxation_and_ground_state": ["The learned potential PET-OMat, first guess at the structure, which DFT may not use (36 atoms): 15 s on 4 vCPUs (AMD EPYC).", "r²SCAN+U single point (36 atoms, 3×3×3 k-mesh, spin-polarised): 46 s on 16 vCPUs (AMD EPYC).", "r²SCAN+U search for the lowest filling of the orbitals, 3 runs (36 atoms, spin-polarised, light settings): from 74 s (8 k-points) to 13 min (9 k-points) on 4 vCPUs (AMD EPYC), summing to 22 min.", "r²SCAN+U single point, 47 runs: from 25 s (36 atoms, 3×3×3 k-mesh, spin-polarised, light settings) to 8.7 min (72 atoms, 108 k-points, spin-polarised) on 16 vCPUs, summing to 82 min.", "r²SCAN+U relaxation, 2 runs (36 atoms, spin-polarised): 11 min (98 k-points, 19 steps) and 15 min (5×5×5 k-mesh, 24 steps) on 16 vCPUs (AMD EPYC).", "r²SCAN+U single point with band energies, 2 runs (36 atoms, 6×6×6 k-mesh, spin-polarised): 3.8 min (bands at 24 k-points) and 6.5 min (bands at 261 k-points) on 16 vCPUs (AMD EPYC).", "Together these used 33 vCPU-hours."]}}